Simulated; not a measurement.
{"formula": "MgCdS2", "space_group": "P-4m2", "property": "electronic permittivity and Born charges", "method": {"name": "HSE06 perturbation theory, with the ions held, on the structure from r²SCAN", "program": "dft", "known_error": "In our tests of HSE06 on 19 crystals without moments, the electronic permittivity was typically 2% from the measured one, and at worst 35% too low."}, "notes": ["The indices and the reflectance, at normal incidence, hold well below the gap and above the vibrations, and the polarisability is by Clausius and Mossotti's relation. A single permittivity is a mean over directions, and the single index and the reflectance follow from the mean electronic permittivity. The principal indices are listed lowest first, and the birefringence is their spread.", "Tensors have x along a and y in the plane of a and b, and a Born tensor is that of the atom at its site's listed position, with a row for each direction of the field. An element's sites are numbered in the structure's order.", "The structure's stability wasn't tested in HSE06.", "The remaining notes are on the crystal's structure and ground state.", "The gap in r²SCAN is typically 20 to 30% too narrow, by our tests."], "caution": "Some of these results are doubtful; see the notes after them.", "values": {"electronic_permittivity": 4.39, "refractive_index": 2.1, "principal_refractive_indices": [2.089, 2.099, 2.099], "birefringence": 0.01, "reflectance_below_the_gap": 0.125, "electronic_polarisability_Å3_per_formula_unit": 12.2, "electronic_permittivity_tensor": [[4.41, 0, 0], [0, 4.41, 0], [0, 0, 4.36]], "born_charges_e": [{"site": "Mg", "mean": 1.97, "tensor": [[1.94, 0, 0], [0, 1.87, 0], [0, 0, 2.11]]}, {"site": "Cd", "mean": 2.08, "tensor": [[2.13, 0, 0], [0, 2.17, 0], [0, 0, 1.95]]}, {"site": "S1", "mean": -2.03, "tensor": [[-1.97, 0, 0], [0, -1.97, 0], [0, 0, -2.15]]}, {"site": "S2", "mean": -2.03, "tensor": [[-2.1, 0, 0], [0, -2.1, 0], [0, 0, -1.9]]}, {"site": "S3", "mean": -2.03, "tensor": [[-1.89, 0, 0], [0, -2.16, 0], [0, 0, -2.04]]}]}, "structure": {"cell": {"a": 4.084, "c": 11.513}, "sites": [["Mg", "2g", 0, 0.5, 0.1194], ["Cd", "2g", 0, 0.5, 0.6309], ["S", "1a", 0, 0, 0], ["S", "1d", 0, 0, 0.5], ["S", "2f", 0.5, 0.5, 0.2376]], "relaxed_in": "r²SCAN", "starting_structure": "a calculated one from the Alexandria database"}, "ground_state": {"method": "r²SCAN", "program": "dft", "energy_above_hull_meV_per_atom": 19, "magnetic_order": "none"}, "notes_on_the_results": {"notes": ["Those differ slightly, which adds to the error of any difference between the runs, and can by itself fail a check.", "The field's k-mesh was a little too coarse. So HSE06's response is corrected by two thirds of the change that r²SCAN shows from that mesh to a converged one, since HSE06's electronic permittivity changed by about that share in our tests. Uncorrected, the mean electronic permittivity is 4.33."]}, "run_times": {"this_property": ["HSE06 single point (8 atoms, 32 k-points): 10 s on 16 vCPUs (AMD EPYC).", "HSE06 DFPT permittivity and Born charges with their ground state (8 atoms, 32 k-points): 4.7 min on 16 vCPUs (Intel Xeon).", "r²SCAN DFPT permittivity and Born charges with their ground state (8 atoms, 32 k-points): 59 s on 4 vCPUs (Intel Xeon).", "r²SCAN DFPT permittivity and Born charges with their ground state (8 atoms, 100 k-points, further k-points of its own for the field's response): 14 s on 16 vCPUs (AMD EPYC).", "Together these used 85 vCPU-minutes."]}}